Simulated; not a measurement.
{"formula": "FeTa2O6", "space_group": "Pbcn", "property": "orbital make-up of the electronic states", "method": {"name": "r²SCAN+U (U = 2.5 eV on Fe), with Löwdin's projections of the states", "program": "our DFT code", "known_error": "In our tests on eleven compounds of Cr to Ni, VASP's U, which acts on other orbitals than our DFT code's, gave the d states 1 to 9 points more of the valence edge, in one made the lowest empty state another band's, and moved the d states' centre up by up to 0.4 eV and the anion's p down by up to 0.6 in the five where those were compared, while another choice of orbitals often changes a share by 10 to 60% of itself."}, "notes": ["Our DFT code projects the states on free atoms' orbitals, made orthogonal by Löwdin's method, and our own script averages over energy, so counts and shares are approximate.", "A shell's centre is the mean energy of the middle 80% of its filled states, over all its element's atoms, and its marks are the means around their 10% and 90% points. Its count includes its share of the bonds, so a formally empty shell has one too.", "What a shell has below the lowest energy that is counted, as in the 2s bands of N, O and F, is left out, so its count can be short.", "Energies are from the valence-band top, and states are counted down to −12 eV. A shell may have gaps between its marks, so its centre is a mean and needn't be a level. Weight in a distant band can pull a mark far out, and the centre too.", "The U lowers the filled states of the shell that it acts on and raises the empty ones, so these figures depend on its size.", "The shares of the highest filled and the lowest empty state are means over any states that are degenerate with them. Those within 0.3 eV can differ, since a flatter band nearby can outweigh that state.", "The rest of the states lies in shells that aren't named, such as most elements' outer s, or in no orbital, as between the atoms. Most metals' empty p shells aren't projected on, so their neighbours' counts and shares take in part of that weight.", "These states are calculated without spin–orbit coupling, which would split Ta 5d.", "The remaining notes are on the crystal's structure and ground state.", "In our tests on oxides, the gap in r²SCAN with a U missed measured ones by 0.5 eV on average, and was about as often too wide as too narrow.", "r²SCAN+U can choose the wrong magnetic order, or give one to a crystal that really has none."], "caution": "The crystal's structure or ground state is in some doubt; see the notes after the results.", "structure": {"cell": {"a": 14.347, "b": 5.785, "c": 5.039}, "sites": [["Fe", "4c", 0, 0.162, 0.25], ["Ta", "8d", 0.1613, 0.3235, 0.7639], ["O", "8d", 0.081, 0.1199, 0.9168], ["O", "8d", 0.099, 0.3985, 0.4364], ["O", "8d", 0.245, 0.3748, 0.0897]], "relaxed_in": "r²SCAN+U (U = 2.5 eV on Fe)", "starting_structure": "a guess, made by putting other elements into a known structure and scaling its cell"}, "values": {"filled_shells": {"Fe 3d": {"electrons_per_atom": 6.1, "centre_eV": -3.35, "lower_mark_eV": -6.2, "upper_mark_eV": -0.3}, "Ta 5d": {"electrons_per_atom": 2.3, "centre_eV": -5.63, "lower_mark_eV": -7.1, "upper_mark_eV": -3.2}, "O 2p": {"electrons_per_atom": 4.9, "centre_eV": -4.45, "lower_mark_eV": -6.8, "upper_mark_eV": -2.5}}, "shares_within_0.3_eV_of_the_valence_band_top_percent": {"Fe 3d": 90, "O 2p": 6, "Ta 5d": 3, "the rest": 1}, "shares_within_0.3_eV_of_the_conduction_band_bottom_percent": {"Ta 5d": 69, "O 2p": 13, "Fe 3d": 13, "the rest": 5}, "shares_of_the_highest_filled_state_percent": {"Fe 3d": 86, "O 2p": 9, "Ta 5d": 4, "the rest": 1}, "shares_of_the_lowest_empty_state_percent": {"Ta 5d": 65, "Fe 3d": 16, "O 2p": 13, "the rest": 6}, "other_spins_edge_below_the_valence_band_top_eV": 1.26, "other_spins_edge_above_the_conduction_band_bottom_eV": 0.2, "top_and_bottom_have_opposite_spins": false}, "ground_state": {"method": "r²SCAN+U", "program": "our DFT code", "energy_above_hull_meV_per_atom": 7, "magnetic_order": "ferromagnetic", "kind_of_order_is_decided_in_this_method": false}, "notes_on_the_results": {"notes": ["The remaining notes are on the crystal's structure and ground state.", "The crystal lies 7 meV per atom above another structure of this formula, a measured one (COD 9012189) in space group P4_2/mnm.", "The magnetic order is undecided, since the lowest states are too close to rank with confidence.", "The gap depends on the order: in r²SCAN+U and on the same k-points, another state, with opposed spins and no net moment, has a gap that is 0.13 eV wider.", "The electrons with a U may settle in several states, and this is the lowest that a search found in this cell."]}, "run_times": {"this_property": ["Our DFT code, r²SCAN+U single point with density of states (36 atoms, 75 k-points, 440-point k-mesh for the density of states, spin-polarised): 4.8 min on 16 vCPUs (Intel Xeon)."]}}